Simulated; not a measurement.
{"fragment": "H", "formula": "H", "face": "C54-TiSi₂(131)", "about": "Part of a network of reactions for the thermal atomic layer deposition of TiSi2 on itself. The slab was cut from the crystal at rev-vdW-DF2's lattice (a = 4.805, b = 8.267, c = 8.541 Å), and is 7.5 Å thick, with its lowest 50% of atoms held and Si and Ti outermost. In rev-vdW-DF2 its surface energy is 10% above that of the lowest face that was tried, (111), at chemical potentials midway between those of the film's equilibria with its two neighbouring solids. In rev-vdW-DF2's tests of this slab with Cl, CO and an adatom, a finer k-mesh than the energies' moved an energy of adsorption by up to 0.01 eV (0.8%), a wider cell (where the site was the same) by 0.008 eV (0.5%), and more held layers by 0.01 eV (0.7%), where the percentages are of those energies' mean size. By rev-vdW-DF2's static energies this ending would take up more Si even at the film's Si-poor limit, so a lone fragment here binds to a face that would probably be partly covered. The film is taken to be this form of the crystal, though it may grow in another, or be amorphous.", "method": "Plane-wave PAW DFT. rev-vdW-DF2 made the structures and vibrations, from starts that learned potentials proposed, and r²SCAN+rVV10, optB88-vdW and RPBE are single points on those structures. optB88-vdW is close kin to rev-vdW-DF2, so their agreement shows little, and RPBE has no dispersion, so it binds large fragments too weakly. A star marks what is adsorbed. Each fragment is alone in its cell on a clean face, where a film that grows is crowded and rough. Energies are electronic, with no zero-point energy unless they say so. The slab is Ti24Si48, with its lowest 36 atoms held, in a cell of 1.11 nm² by 22.5 Å, with a dipole correction. Its k-mesh is 2×2 shifted for structures and 3×3 shifted for energies, which are extrapolated from a Gaussian smearing of 0.2 eV. Each energy had a search for lower electronic states. rev-vdW-DF2's also tested for a magnet, and the other methods have spin only where it found one. Free molecules and solids were relaxed in rev-vdW-DF2 too, in cells and meshes of their own, and each method has one cutoff for them and the slab. Atoms count as bonded within 1.22 times the sum of their covalent radii plus 0.1 Å, and hollows of different stacking aren't told apart. Wavenumbers are with the slab held still, so by the reduced mass the stretch of a bond to one of its atoms is too low, by up to about half where that atom is much the lighter.", "search": "The learned potential PET-MAD relaxed 32 starts, which were made by docking it at random sites. Another learned potential relaxed 48 more starts. DFT relaxed 5 of the proposed structures.", "known_errors": ["Against 9 binding energies of H, O and small molecules on Ru, Rh and Ir, derived from measurements, the mean absolute error was 0.33 eV (29% of the mean size) in rev-vdW-DF2, 0.49 (43%) in r²SCAN+rVV10, 0.33 (29%) in optB88-vdW and 0.29 (25%) in RPBE. In rev-vdW-DF2, all of them were too strong. RPBE's error is mostly that of NH₃ and two alkanes, which it binds too weakly or not at all. In rev-vdW-DF2, 7 differences between them of over 0.2 eV (0.61 on average) were 25% off, and 100% had the right sign. So rev-vdW-DF2 missed our pass mark (0.2 eV and 25%, with differences under 50% off and 85% right in sign). Trends between faces are barely tested. No measured case had a halogen, a precursor or a large ligand, or was on Mo or a compound.", "A random 75 early fragments were searched again, about three times as hard and from another seed. In rev-vdW-DF2 that found a state over 0.1 eV lower (3% of a mean formation energy) in 6 of them, by at most 0.8 eV. The larger ones among them had had about 50 to 65 starts on PET-MAD, where later ones have 112."], "formation_energy_eV": {"reaction": "0.5 H2(g) → H*", "rev-vdW-DF2": -0.24, "r²SCAN+rVV10": -0.26, "optB88-vdW": -0.22, "RPBE": -0.1, "range": "0.16 eV, 78% of their mean size (0.04 eV without RPBE)", "signs": "agree"}, "in_rev-vdW-DF2": {"bonded": "H to 2 Ti", "bonds_to_the_slab_Å": {"H1–Ti(s)": [1.89, 1.91]}, "bader_charge_e": -0.51, "work_function_eV": {"clean": 4.38, "with_it": 4.42}, "d_band_centre_of_the_bonded_atoms_when_clean_eV": 1.09, "largest_move_of_a_slab_atom_Å": 0.15, "wavenumbers_cm-1": "484 1031 1167", "poses_and_their_eV_above_it_on_the_structures_mesh": [["H to 2 Ti", 0.0], ["H to 1 Si and 1 Ti", 0.04], ["H to 1 Si and 1 Ti", 0.05], ["H to 1 Si", 0.13], ["H to 1 Si and 1 Ti", 0.13]], "structure_Å": "H1 0.00 0.00 0.85; Ti(s) 0.74 -1.12 -0.51; Ti(s) -0.10 1.65 -0.07"}, "run_times": ["a search for a fragment's poses with the learned potential PET-MAD (73 atoms): 85 s on 16 vCPUs (Intel Xeon).", "relaxations with a learned potential, and not DFT (73 atoms): 4 s on one shared H100.", "rev-vdW-DF2 relaxation of a slab, 6 runs (72 to 73 atoms): 31 to 107 s each on 16 vCPUs (AMD EPYC, Intel Xeon).", "rev-vdW-DF2 single point on a slab, with a search for lower electronic states, 4 runs (72 to 73 atoms): 17 to 374 s each on 16 vCPUs (AMD EPYC, Intel Xeon).", "r²SCAN+rVV10 single point on a slab, with a search for lower electronic states, 2 runs (72 to 73 atoms): 97 to 236 s each on 16 vCPUs (AMD EPYC, Intel Xeon).", "optB88-vdW single point on a slab, with a search for lower electronic states, 2 runs (72 to 73 atoms): 33 to 41 s each on 16 vCPUs (AMD EPYC).", "RPBE single point on a slab, with a search for lower electronic states, 2 runs (72 to 73 atoms): 38 to 43 s each on 16 vCPUs (Intel Xeon).", "rev-vdW-DF2 force constants of an adsorbate by finite differences in the DFT code (73 atoms): 52 s on 16 vCPUs (AMD EPYC)."]}